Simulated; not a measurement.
{"material": "amorphous Si₉₀Y₁₀ oxide", "nominal_atomic_percent": {"O": 66.1, "Si": 30.51, "Y": 3.39}, "how_its_cells_were_made": "The learned potential PET-MAD-S 1.6 cooled 6 melts of about 100 atoms (starting temperature 3900 to 4500 K) at 85 to 99 K/ps, with its pressure corrected to DFT's, to 45% of their starting temperature, and then to 300 K in a few ps. VASP, in r²SCAN+rVV10 without spin, then relaxed each glass's atoms and volume at 0 K. Springs kept the hot anions from pairing. So fast a quench leaves more disorder than a real glass has, and the composition may really crystallise or unmix.", "cell": "Number 6 of 6. One cell's values scatter about the glass's.", "atoms_in_the_cell": {"O": 65, "Si": 31, "Y": 2}, "structure": {"method": "A learned potential's quench, last relaxed in r²SCAN+rVV10 by our DFT code.", "cubic_cell_side_angstrom": 10.895, "positions_angstrom": {"O": [[1.24, 10.49, 3.19], [6.69, 0.24, 10.47], [7.52, 8.43, 3.77], [6.0, 5.4, 10.83], [10.32, 1.13, 2.82], [8.29, 6.71, 0.64], [8.54, 0.58, 8.64], [3.26, 10.2, 5.33], [7.16, 2.42, 4.43], [2.75, 0.42, 10.09], [8.33, 4.65, 5.09], [2.36, 3.78, 7.7], [2.65, 3.83, 5.21], [8.46, 8.24, 6.1], [0.62, 9.96, 5.77], [9.76, 5.97, 6.84], [2.81, 8.13, 3.06], [3.64, 4.27, 9.87], [6.85, 9.46, 8.36], [10.66, 5.96, 1.75], [10.04, 8.26, 8.22], [9.38, 3.02, 8.98], [5.42, 1.32, 1.65], [3.65, 6.56, 0.31], [4.24, 5.76, 3.52], [6.87, 9.94, 1.8], [1.65, 6.07, 3.74], [1.01, 3.5, 9.87], [6.11, 7.36, 1.81], [3.56, 7.25, 5.46], [4.98, 9.06, 3.43], [5.13, 7.39, 7.78], [8.93, 3.48, 2.83], [8.05, 1.34, 1.54], [9.9, 5.12, 10.29], [6.73, 2.51, 8.42], [0.26, 8.23, 2.89], [10.02, 2.77, 0.64], [1.21, 2.74, 3.23], [8.37, 0.12, 4.92], [1.73, 5.96, 9.06], [6.53, 4.6, 3.09], [5.09, 0.6, 4.12], [1.45, 1.5, 5.43], [1.93, 9.35, 0.92], [4.54, 3.01, 3.59], [4.76, 0.63, 8.46], [7.71, 6.97, 8.24], [4.48, 5.13, 6.63], [2.97, 1.12, 2.53], [8.76, 9.48, 10.22], [0.03, 3.95, 5.34], [10.63, 7.65, 10.69], [3.45, 9.15, 8.89], [6.23, 6.85, 5.51], [10.07, 6.32, 4.32], [5.9, 9.39, 5.71], [6.23, 7.86, 10.2], [8.65, 2.19, 6.6], [6.41, 0.91, 6.46], [4.35, 4.23, 1.44], [2.3, 0.26, 7.54], [0.98, 0.94, 0.95], [0.48, 9.95, 9.84], [4.51, 2.61, 6.78]], "Si": [[1.66, 9.08, 2.52], [9.82, 5.14, 5.43], [1.3, 3.02, 4.83], [1.9, 0.0, 6.0], [7.71, 3.8, 3.85], [2.16, 4.43, 9.16], [4.46, 1.53, 2.95], [4.76, 10.05, 4.73], [9.02, 7.32, 7.35], [6.73, 0.52, 1.16], [4.83, 6.67, 6.34], [10.33, 3.56, 10.17], [6.34, 8.7, 2.65], [7.66, 10.39, 9.42], [7.66, 1.37, 5.56], [9.84, 6.34, 0.41], [3.37, 10.73, 8.68], [9.36, 2.16, 1.98], [6.68, 6.78, 0.42], [3.51, 3.84, 6.58], [10.16, 8.88, 9.71], [4.91, 4.42, 2.92], [6.42, 7.91, 8.61], [5.56, 1.7, 7.58], [0.23, 6.58, 3.16], [4.37, 5.15, 0.12], [7.02, 8.26, 5.31], [8.32, 2.13, 8.18], [3.09, 6.79, 3.96], [1.52, 10.71, 10.88], [1.28, 1.21, 2.55]], "Y": [[2.39, 7.69, 10.01], [10.06, 10.05, 4.26]]}}, "density": {"method": "The volume that VASP's r²SCAN+rVV10 gave after the learned potential's quench.", "known_error": "It was 4% from the measured density (root mean square) in 45 oxide glasses and dense films.", "g_per_cm3": 2.68}, "thermal_conductivity": {"method": "Calculated by the harmonic theory of Allen and Feldman, in r²SCAN+rVV10 without spin, by our plane-wave PAW DFT code. That relaxed the cell's atoms again at its volume, to 0.003 eV/Å, and found its force constants by perturbation theory, at 500 eV and Γ. They were interpolated to 4×4×4 wavevectors, with the long-ranged forces of the Born charges. A mode's diffusivity sums its couplings to the others by the heat flux, and we gave that sum's delta function a Gaussian's standard deviation of 1.5 meV, which is four spacings of the lower half of the modes. The modes have Bose–Einstein statistics, and the structure is frozen at every temperature. Anharmonicity, the long free paths of sound waves, any electrons' heat and a film's interfaces are left out.", "known_error": "It usually reads low, and it failed its check on films. For about 55 bulk oxide glasses at room temperature, it gave a median 0.8 of the measured value, and 0.65 to 1.1 for eight in ten. About a quarter of those were measured as diffusivities, which we multiplied by our own heat capacities. For 19 oxide and nitride films the median was 0.8 too, but that range was 0.5 to 1.6, and it predicted the changes between one laboratory's films no better than assuming none. In–Zn and In–Ga–Zn oxides read 0.45 to 0.75, and no oxide of Hf or Zr could be checked. Other temperatures are nearly unchecked, and the cold values can be much lower still, as Si₃N₄'s was at 100 K.", "at_300_k_w_per_m_k": 1.05, "along_x_y_and_z_at_300_k_w_per_m_k": [1.16, 0.938, 1.05], "by_temperature_w_per_m_k": {"100 K": 0.5, "150 K": 0.71, "200 K": 0.858, "250 K": 0.967, "300 K": 1.05, "400 K": 1.16, "500 K": 1.24, "600 K": 1.28}}, "dielectric_response": {"method": "Perturbation theory in r²SCAN+rVV10 by our DFT code, on a shifted 2×2×2 mesh, with the ions' part from the harmonic modes at Γ. One soft mode can dominate that part in a cell.", "known_error": "These weren't themselves checked against measurements. In 356 oxide cells both constants were a median 2% above those of a method in VASP, whose static constant erred by about 25% against measured oxides. That one was 1.6 to 1.8 times too high for five of nine films with much La or Zr, and only 0.4 to 0.6 of the four highest measured constants, those of Nb₂O₅, SrTa₂O₆, LaLuO₃ and a bismuth borate.", "electronic_dielectric_constant": 2.41, "static_dielectric_constant": 4.99, "mean_born_charges_e": {"O": -1.68, "Si": 3.31, "Y": 3.4}}, "run_times": ["r²SCAN+rVV10 relaxation, perturbation theory with a field and Allen–Feldman sums in our DFT code (98 atoms): 376 s on 16 vCPUs (AMD EPYC)."]}